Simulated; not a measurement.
{"formula": "Tl2CeSb2S6", "space_group": "C2/m", "property": "Bader charges", "method": {"name": "r²SCAN+rVV10, with Bader's analysis of the density", "program": "our DFT code", "known_error": "In our tests on over 100 crystals, our DFT code's and VASP's mean charges of an element differed by 0.01 e in the median, and by about 0.3 e at most, in perchlorates, where our DFT code's match a calculation with all the electrons."}, "notes": ["A Bader charge is not an oxidation state: in a salt it's usually smaller, and in an alloy it also counts how the atoms share the space.", "Our own script averages the atoms' charges, and gives any maximum of the density on a bond between two like atoms of a non-metal or metalloid to those atoms.", "The values leave out spin–orbit coupling.", "The remaining notes are on the crystal's structure and ground state.", "r²SCAN leaves the 4f electron of trivalent Ce at the Fermi level, which can make an insulator a metal. A partly filled 4f shell has several states in r²SCAN, and a calculation can end in one that is up to 0.1 eV per atom above the lowest.", "Without spin–orbit coupling, a narrow gap in r²SCAN+rVV10 of a compound of Sb, Te, Hg or Tl can be too wide as well as too narrow."], "caution": "The crystal's structure or ground state is in some doubt; see the notes after the results.", "structure": {"cell": {"a": 6.916, "b": 12.09, "c": 7.708, "beta": 107.96}, "sites": [["Tl", "4g", 0, 0.1671, 0], ["Ce", "2c", 0, 0, 0.5], ["Sb", "4h", 0, 0.3322, 0.5], ["S", "4i", 0.2622, 0, 0.2975], ["S", "8j", 0.2324, 0.167, 0.6994]], "relaxed_in": "r²SCAN+rVV10", "starting_structure": "a calculated one from the Alexandria database"}, "values": {"mean_charges_e": {"Tl": 0.63, "Ce": 1.93, "Sb": 1.31, "S": -0.97}, "mean_basin_volumes_Å3": {"Tl": 31.2, "Ce": 18.7, "Sb": 20.0, "S": 29.7}}, "ground_state": {"method": "r²SCAN+rVV10", "program": "our DFT code", "energy_above_hull_meV_per_atom": 68, "magnetic_order": "none"}, "notes_on_the_results": {"notes": ["The basins leave out 2% of the cell, where the density is under 0.001 electrons per bohr³.", "The remaining notes are on the crystal's structure and ground state.", "Its Ce comes out tetravalent, with no moment, which is doubtful in a compound without N, O, F or Cl: in our tests Ce was trivalent in all 30 such compounds that had a gap and a measured structure, though most of their formulas ask for that. So the real crystal, if it exists, may have moments on Ce, and then a narrower gap or none, whatever the method's usual error."]}, "run_times": {"this_property": ["Our DFT code, r²SCAN+rVV10 single point with Bader charges (11 atoms, 135 k-points): 13 s on 16 vCPUs (AMD EPYC)."]}}